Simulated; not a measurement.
{"formula": "HfTaSi", "space_group": "I4/mmm", "property": "orbital make-up of the electronic states", "method": {"name": "r²SCAN, with Löwdin's projections of the states", "program": "our DFT code", "known_error": "In our tests on 61 crystals, our DFT code and VASP agreed within 0.05 eV on a centre and 1 point on a share nine times in ten, but another choice of orbitals often changes a share by 10 to 60% of itself, and typically moves a centre by 0.1 eV, or by 0.3 for an early metal's d and 0.7 for a metal's p."}, "notes": ["Our DFT code projects the states on free atoms' orbitals, made orthogonal by Löwdin's method, and our own script averages over energy, so counts and shares are approximate.", "A shell's centre is the mean energy of the middle 80% of its filled states, over all its element's atoms, and its marks are the means around their 10% and 90% points. Its count includes its share of the bonds, so a formally empty shell has one too.", "Energies are from the Fermi level, and states are counted down to −17 eV. A shell may have gaps between its marks, so its centre is a mean and needn't be a level. Weight in a distant band can pull a mark far out, and the centre too.", "Densities of states are of both spins, and are converged to about 5%, except beside narrow peaks and in dips. Those at the Fermi level are averaged over about 0.1 eV, so beside a steep edge they take in its tail.", "The rest of the states lies in shells that aren't named, such as most elements' outer s, or in no orbital, as between the atoms. Most metals' empty p shells aren't projected on, so their neighbours' counts and shares take in part of that weight.", "These states are calculated without spin–orbit coupling, which would split Hf 5d and Ta 5d."], "caution": "The crystal's structure or ground state is in some doubt; see the notes after the results.", "structure": {"cell": {"a": 3.821, "c": 14.558}, "sites": [["Hf", "4e", 0, 0, 0.1776], ["Ta", "4c", 0, 0.5, 0], ["Si", "4e", 0, 0, 0.3662]], "relaxed_in": "r²SCAN", "starting_structure": "a calculated one, made by putting other elements into a structure from the Materials Project or the Crystallography Open Database and relaxing it with the learned potential PET-OMat"}, "values": {"filled_shells": {"Hf 5d": {"electrons_per_atom": 3.1, "centre_eV": -2.11, "lower_mark_eV": -6.1, "upper_mark_eV": -0.5}, "Ta 5d": {"electrons_per_atom": 4.1, "centre_eV": -2.34, "lower_mark_eV": -5.5, "upper_mark_eV": -0.5}, "Si 3p": {"electrons_per_atom": 3.0, "centre_eV": -3.24, "lower_mark_eV": -5.4, "upper_mark_eV": -1.4}}, "states_at_the_fermi_level_per_eV_per_atom": 0.38, "mean_states_per_eV_per_atom_in_ranges_from_the_fermi_level": {"−1.5 to 0 eV": 0.76, "−0.3 to 0 eV": 0.47, "0 to 0.3 eV": 0.31, "0 to 1.5 eV": 0.39}, "shares_at_the_fermi_level_percent": {"Ta 5d": 45, "Hf 5d": 39, "Si 3p": 10, "the rest": 6}, "states_at_the_fermi_level_per_eV_per_atom_of_its_element": {"Hf 5d": 0.45, "Ta 5d": 0.52, "Si 3p": 0.11}}, "ground_state": {"method": "r²SCAN", "program": "our DFT code", "energy_above_hull_meV_per_atom": 41, "magnetic_order": "none"}, "notes_on_the_results": {"notes": ["Within 1.5 eV of the Fermi level the density of states, per eV and atom and averaged over about 0.1 eV, is highest (0.96) at −1.35 eV. It stays above half of that from −1.58 to −0.18 eV, which reaches beyond those 1.5 eV. Within 1.5 eV of the Fermi level it is lowest (0.20) at +0.40 eV.", "The remaining notes are on the crystal's structure and ground state.", "The crystal lies 41 meV per atom above another structure of this formula, one from OQMD in space group Pnma."]}, "run_times": {"this_property": ["Our DFT code, r²SCAN single point with density of states (6 atoms, 10×10×10 k-mesh, 18×18×18 k-mesh for the density of states): 19 s on 16 vCPUs (AMD EPYC)."]}}